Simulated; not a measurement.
{"formula": "Hf2RhGa2", "space_group": "C2/m", "property": "plasma frequency and Fermi velocity", "method": {"name": "r²SCAN", "program": "The DFT code and BoltzTraP2 26.3.1", "known_error": "In our tests on 28 metals, its plasma frequencies missed the measured ones by 13% in the median and were mostly too high, most of all in the magnets Fe and FeSn, at 1.7 and 2.6 times the measured."}, "notes": ["BoltzTraP2 interpolated the bands from 326 irreducible k-points. The sums over the Fermi surface are at 300 K, without spin–orbit coupling. The plasma frequency is Drude's, unscreened. All electrons are taken to have one mean free path λ, which isn't calculated. Correlations that make electrons heavier are left out."], "structure": {"cell": {"a": 10.095, "b": 3.985, "c": 9.707, "beta": 115.61}, "sites": [["Hf", "4i", 0.0051, 0, 0.1775], ["Hf", "4i", 0.1832, 0, 0.6205], ["Rh", "4i", 0.2863, 0, 0.1686], ["Ga", "4i", 0.3625, 0, 0.9482], ["Ga", "4i", 0.4603, 0, 0.608]], "relaxed_in": "r²SCAN", "starting_structure": "a calculated one from the Alexandria database"}, "values": {"plasma_frequency_eV": 3.18, "rms_fermi_velocity_1e5_m_per_s": 3.82, "resistivity_times_mean_free_path_1e-16_ohm_m2": 19.9, "lowest_plasma_frequency_eV": 2.35, "highest_plasma_frequency_eV": 3.55, "resistivity_times_mean_free_path_along_best_axis_1e-16_ohm_m2": 16.4, "resistivity_times_mean_free_path_along_worst_axis_1e-16_ohm_m2": 32.9}, "ground_state": {"method": "r²SCAN", "program": "dft", "energy_above_hull_meV_per_atom": 66, "magnetic_order": "none"}, "notes_on_the_results": {"notes": ["The plasma frequency is 3.55 eV along b, 3.50 at 2° from a and 2.35 at 2° from the normal to the ab plane, with a root mean square of 3.18. On their own k-mesh, these sums have 0.47 states per eV and atom at the Fermi level.", "The resistivity times λ is 16.4 × 10⁻¹⁶ Ω m² at 2° from a, 16.8 along b and 32.9 at 2° from the normal to the ab plane, with a harmonic mean of 19.9."]}, "run_times": {"this_property": ["r²SCAN single point with band energies, 3 runs (10 atoms, 288 k-points): from 14 s (bands at 320 k-points) to 23 s (bands at 134 k-points) on 16 vCPUs, summing to 52 s.", "BoltzTraP2, band interpolation and Boltzmann transport, 2 runs (10 atoms, 7 bands): 4 s (134 irreducible k-points) and 5 s (326 irreducible k-points) on 4 vCPUs (Intel Xeon).", "Together these used 14 vCPU-minutes."]}}